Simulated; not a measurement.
{"formula": "Rb2Sn2SbP", "space_group": "P3m1", "property": "effective masses", "method": {"name": "r²SCAN+rVV10 without spin–orbit coupling or phonons, as the bare bands' conductivity masses, averaged over each edge's carriers at 300 K", "program": "The DFT code and BoltzTraP2 26.3.1"}, "notes": ["A carrier's mass is the harmonic mean over directions.", "The distance to the next band is the least at one k-point, among the states within 0.1 eV of the edge.", "Spin–orbit coupling on its heavy atoms can change the masses markedly.", "Spin–orbit coupling splits a degenerate valence top, and can make the holes' density-of-states mass lighter.", "The remaining notes are on the crystal's structure and ground state.", "The ground state's two gaps alone don't show whether spin–orbit coupling has inverted the bands.", "With spin–orbit coupling a gap in r²SCAN+rVV10 is usually too narrow, unless the bands are inverted, so it needn't be nearer the real one than the gap without."], "caution": "Some of these results are doubtful; see the notes after them.", "structure": {"cell": {"a": 4.232, "c": 13.354}, "sites": [["Rb", "1a", 0, 0, 0], ["Rb", "1b", "1/3", "2/3", 0.4761], ["Sn", "1c", "2/3", "1/3", 0.2628], ["Sn", "1c", "2/3", "1/3", 0.7849], ["Sb", "1a", 0, 0, 0.6749], ["P", "1b", "1/3", "2/3", 0.1743]], "relaxed_in": "r²SCAN+rVV10", "starting_structure": "a calculated one from the Open Quantum Materials Database"}, "values": {"electron_mass_mₑ": 0.29, "electron_masses_by_direction_mₑ": {"in the ab plane": 0.21, "along c": 0.9}, "electron_density_of_states_mass_mₑ": 0.32, "effective_density_of_conduction_states_at_300_K_per_cm3": 4.5e+18, "conduction_bottom_at": "Γ", "distance_to_the_next_conduction_band_eV": 1.3, "hole_mass_mₑ": 0.49, "hole_masses_by_direction_mₑ": {"in the ab plane": 0.4, "along c": 0.89}, "hole_density_of_states_mass_mₑ": 1.8, "effective_density_of_valence_states_at_300_K_per_cm3": 6e+19, "valence_top_at": "Γ", "distance_to_the_next_valence_band_eV": 0.0}, "ground_state": {"method": "r²SCAN+rVV10", "program": "dft", "energy_above_hull_meV_per_atom": 31, "magnetic_order": "none"}, "notes_on_the_results": {"notes": ["Two bands meet at the valence top, to within 5 meV.", "The remaining notes are on the crystal's structure and ground state.", "In r²SCAN+rVV10, a gap as narrow as this crystal's is often half the real one, or less."], "on_the_method": {"known_error": "Spin–orbit coupling takes much of this crystal's gap, so these masses can be far off, which our tests don't cover."}}, "run_times": {"this_property": ["r²SCAN+rVV10 single point with band energies (6 atoms, 144 k-points, bands at 36 k-points): 16 s on 4 vCPUs (Intel Xeon).", "r²SCAN+rVV10 single point with band energies, 5 runs (6 atoms, 144 k-points): from 14 s (bands at 247 k-points) to 37 s (bands at 249 k-points) on 16 vCPUs, summing to 1.7 min.", "BoltzTraP2, band interpolation and Boltzmann transport (6 atoms, 4 bands, 634 irreducible k-points): 30 s on 4 vCPUs (AMD EPYC).", "Together these used 30 vCPU-minutes."]}}